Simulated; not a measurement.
{"formula": "Bi2MgO6", "space_group": "P4_2/mnm", "property": "band gap", "method": {"name": "HSE06, without phonons or spin–orbit coupling, but for the values that name the coupling", "program": "dft", "known_error": "In our tests on 150 semiconductors to which it gave 1 to 4 eV, HSE06 missed the measured gap by 0.3 eV on average, and was up to about 1 eV too narrow in ionic ones."}, "notes": ["The change that spin–orbit coupling makes to the gap is from HSE06 made self-consistent with it.", "In our tests on 16 gaps under 4 eV, HSE06 with the coupling was 0.2 eV narrower than measured on average, and it can be 1 eV narrower in an ionic crystal.", "The remaining notes are on the crystal's structure and ground state.", "The ground state's two gaps alone don't show whether spin–orbit coupling has inverted the bands."], "structure": {"cell": {"a": 4.843, "c": 9.762}, "sites": [["Bi", "4e", 0, 0, 0.333], ["Mg", "2a", 0, 0, 0], ["O", "4f", 0.3035, 0.3035, 0], ["O", "8j", 0.3075, 0.3075, 0.3344]], "relaxed_in": "r²SCAN", "starting_structure": "a calculated one from the Materials Project"}, "values": {"band_gap_eV": 1.04, "gap_type": "direct", "valence_top_at": "Γ", "conduction_bottom_at": "Γ", "least_direct_gap_eV": 1.04, "band_gap_with_spin_orbit_eV": 1.09, "least_direct_gap_with_spin_orbit_eV": 1.09}, "measured": ["Measured: band gap 1.8 eV (approximate, n-type conducting).", "Measured: band gap 1.8 eV (powder, optical band gap).", "Measured: band gap 1.66 eV (trirutile, powder, UV-Vis diffuse reflectance).", "Measured: optical gap 1.61 eV (diffuse reflectance).", "Measured: optical gap 1.8 eV (at an unstated temperature, on a degenerate n-type polycrystal)."], "ground_state": {"method": "r²SCAN", "program": "dft", "energy_above_hull_meV_per_atom": 14, "band_gap_eV": 0.1, "band_gap_with_spin_orbit_eV": 0.14, "magnetic_order": "none"}, "run_times": {"this_property": ["HSE06 single point, 2 runs (18 atoms): 22 s (64 k-points) and 45 s (75 k-points) on 16 vCPUs.", "HSE06+SOC single point (18 atoms, 75 k-points): 3.5 min on 16 vCPUs (AMD EPYC).", "Together these used 74 vCPU-minutes."]}}